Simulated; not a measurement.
{"material": "monolayer GeSe on Ir(111)", "family": "contacts to monolayer semiconductors", "design": {"channel": "GeSe", "contact": "Ir", "face": null}, "system": "monolayer GeSe on Ir(111)", "channel": "GeSe", "contact": "Ir", "contact_structure": "fcc", "contact_face": "(111)", "method": "One unstrained sheet on a slab of the contact, relaxed in r²SCAN+rVV10 by our DFT code, with 0.1 eV of Gaussian smearing, from a structure that the learned potential PET-MAD had chosen and relaxed. The Fermi level and the electrostatic potential are from r²SCAN+rVV10 single points in our DFT code. The work of separation is from r²SCAN+rVV10 single points on the whole and its two parts, in our DFT code. The free sheet's HSE06 band edges, from our DFT code, with corrections for spin–orbit coupling and the k-mesh from r²SCAN+rVV10 in VASP 6.6.1 (our patched build), are placed by the electrostatic potential at the sheet's innermost atoms. The values are the cells' weighted mean.", "check_against_measurements": {"summary": "Against published spectra of 18 monolayers on clean conductors (such as those of Bruix et al.), hole barriers were 0.20 eV off (root mean square, and 0.64 at worst), and the change from one channel to another 0.13 eV off, while three monolayer transistors' electron barriers (Xing et al. and Liu et al.) were 0.16 to 0.63 eV under the calculated ones. The change from one contact to another is much less sure: in those spectra it was 0.23 eV off, no better than predicting no change (0.20), and in devices, mostly of thicker flakes that were calculated as one sheet, it was 0.34 eV off against 0.42, a gain that rests on one laboratory's series, with only 5 of 14 large calculated changes measured at half their size or more. One more measured contact gave no result, as its relaxation didn't settle. A later comparison, with one spectrum each of MoSSe, WSSe, PtTe₂, phosphorene, arsenene and PbI₂ (such as that of Sakano et al.), was worse: their hole barriers were 0.38 eV off (0.73 for phosphorene), and a change of channel 0.41 eV, against 0.73 for predicting none. Beyond those, only the dichalcogenides of Mo and W, PtSe₂, InSe and GaSe were compared. The other properties, the metallic compounds and most of the other contacts weren't.", "properties": {"electron barrier": {"bar": "missed, with an error of 0.23 eV in a change of contact in spectra, against 0.20 for predicting no change, though it met the bar in devices and, over all the spectra, for a change of channel", "least_change_taken_as_resolved": "0.45 eV"}, "hole barrier": {"bar": "missed, with an error of 0.23 eV in a change of contact in spectra, against 0.20 for predicting no change, though it met the bar in devices and, over all the spectra, for a change of channel", "least_change_taken_as_resolved": "0.45 eV"}}, "failed": {"a barrier's change between two contacts, against spectra": "an error in a change of 0.23 eV, against a bar of 0.40 and 0.20 for predicting no change, though it beat that against devices"}}, "limits": "This is an ideal, clean and static contact to an undoped sheet, unlike a metal that is evaporated straight onto one. The free sheet's edges are moved rigidly, which leaves out the contact's screening of the gap and the mixing of their states. Barriers read from transistors can be far lower. Only pure Fe, Co and Ni have spin, and no charge density wave is looked for, though a contact's free top layer can relax into one. The sheet can shift one thin slab's work function by up to about 0.3 eV.", "caution": "Some of these results are doubtful; see the notes after them.", "definitions": "The electron barrier is the sheet's conduction edge less the Fermi level, and the hole barrier the Fermi level less its valence edge. The spacing is between the two facing planes of atoms. Each element of the sheet's lower face counts as a plane of its own, and the spacing is to the mean height of whichever lies lower. The work of separation parts the two without letting either relax.", "free_sheet": {"structure": "puckered", "lattice_A": [3.768, 4.628], "ionisation_energy_eV": 5.114, "electron_affinity_eV": 3.244}, "values": {"electron_barrier_eV": 0.933, "hole_barrier_eV": 0.938, "work_function_of_slab_underside_eV": 5.635, "vacuum_level_change_on_adding_sheet_eV": -1.255, "rigid_work_of_separation_J_per_m2": 1.875, "spacing_between_outer_planes_A": 2.242}, "cells": [{"contact_thickness": "4 planes", "contact_strains": [-0.007, -0.0143], "area_A2": 87.2, "weight": 0.5, "values": {"electron_barrier_eV": 0.959, "hole_barrier_eV": 0.911, "work_function_of_slab_underside_eV": 5.609, "vacuum_level_change_on_adding_sheet_eV": -1.192, "rigid_work_of_separation_J_per_m2": 1.823, "spacing_between_outer_planes_A": 2.249}, "largest_force_eV_per_A": 0.027, "structure_from_learned_potential": {"cell_A": [[0.0, 4.628, 0.0], [-18.842, 0.0, 0.0], [0.0, 0.0, 25.853]], "symbols": ["Ge", "Ge", "Se", "Se", "Ge", "Ge", "Se", "Se", "Ge", "Ge", "Se", "Se", "Ge", "Ge", "Se", "Se", "Ge", "Ge", "Se", "Se", "Ir", "Ir", "Ir", "Ir", "Ir", "Ir", "Ir", "Ir", "Ir", "Ir", "Ir", "Ir", "Ir", "Ir", "Ir", "Ir", "Ir", "Ir", "Ir", "Ir", "Ir", "Ir", "Ir", "Ir", "Ir", "Ir", "Ir", "Ir", "Ir", "Ir", "Ir", "Ir", "Ir", "Ir", "Ir", "Ir", "Ir", "Ir", "Ir", "Ir", "Ir", "Ir", "Ir", "Ir", "Ir", "Ir", "Ir", "Ir", "Ir", "Ir", "Ir", "Ir", "Ir", "Ir", "Ir", "Ir"], "positions_A": [[-27.338, 4.127, 16.017], [-25.567, 6.401, 18.853], [-27.414, 4.724, 18.575], [-25.566, 7.021, 16.278], [-23.798, 4.133, 16.016], [-21.832, 6.406, 18.714], [-23.71, 4.732, 18.574], [-22.023, 7.019, 16.192], [-20.083, 4.089, 15.621], [-18.081, 6.365, 18.655], [-19.976, 4.761, 18.242], [-17.983, 7.097, 16.183], [-16.149, 4.126, 16.04], [-14.206, 6.36, 18.656], [-16.144, 4.714, 18.501], [-14.315, 7.096, 16.184], [-12.218, 4.077, 15.619], [-10.459, 6.392, 18.714], [-12.311, 4.751, 18.24], [-10.268, 7.009, 16.194], [-1.333, 2.328, 13.564], [0.019, 0.028, 13.574], [-4.002, 2.313, 13.637], [-2.682, 0.027, 13.582], [-6.726, 2.306, 13.66], [-5.366, 0.012, 13.662], [-9.45, 2.312, 13.635], [-8.088, 0.012, 13.664], [-12.121, 2.327, 13.565], [-10.772, 0.026, 13.583], [-14.788, 2.313, 13.661], [-13.473, 0.028, 13.573], [-17.506, 2.313, 13.661], [-16.148, 0.018, 13.678], [0.0, 3.085, 11.381], [-17.496, 0.771, 11.381], [-2.692, 3.085, 11.381], [-1.346, 0.771, 11.381], [-5.383, 3.085, 11.381], [-4.037, 0.771, 11.381], [-8.075, 3.085, 11.381], [-6.729, 0.771, 11.381], [-10.767, 3.085, 11.381], [-9.421, 0.771, 11.381], [-13.458, 3.085, 11.381], [-12.112, 0.771, 11.381], [-16.15, 3.085, 11.381], [-14.804, 0.771, 11.381], [-17.496, 3.857, 9.189], [-16.15, 1.543, 9.189], [-1.346, 3.857, 9.189], [0.0, 1.543, 9.189], [-4.037, 3.857, 9.189], [-2.692, 1.543, 9.189], [-6.729, 3.857, 9.189], [-5.383, 1.543, 9.189], [-9.421, 3.857, 9.189], [-8.075, 1.543, 9.189], [-12.112, 3.857, 9.189], [-10.767, 1.543, 9.189], [-14.804, 3.857, 9.189], [-13.458, 1.543, 9.189], [-16.15, 0.0, 7.0], [-14.804, 2.314, 7.0], [0.0, 0.0, 7.0], [-17.496, 2.314, 7.0], [-2.692, 0.0, 7.0], [-1.346, 2.314, 7.0], [-5.383, 0.0, 7.0], [-4.037, 2.314, 7.0], [-8.075, 0.0, 7.0], [-6.729, 2.314, 7.0], [-10.767, 0.0, 7.0], [-9.421, 2.314, 7.0], [-13.458, 0.0, 7.0], [-12.112, 2.314, 7.0]]}, "structure_after_dft": {"cell_A": [[0.0, 4.628, 0.0], [-18.842, 0.0, 0.0], [0.0, 0.0, 25.853]], "symbols": ["Ge", "Ge", "Se", "Se", "Ge", "Ge", "Se", "Se", "Ge", "Ge", "Se", "Se", "Ge", "Ge", "Se", "Se", "Ge", "Ge", "Se", "Se", "Ir", "Ir", "Ir", "Ir", "Ir", "Ir", "Ir", "Ir", "Ir", "Ir", "Ir", "Ir", "Ir", "Ir", "Ir", "Ir", "Ir", "Ir", "Ir", "Ir", "Ir", "Ir", "Ir", "Ir", "Ir", "Ir", "Ir", "Ir", "Ir", "Ir", "Ir", "Ir", "Ir", "Ir", "Ir", "Ir", "Ir", "Ir", "Ir", "Ir", "Ir", "Ir", "Ir", "Ir", "Ir", "Ir", "Ir", "Ir", "Ir", "Ir", "Ir", "Ir", "Ir", "Ir", "Ir", "Ir"], "positions_A": [[-27.328, 4.098, 16.018], [-25.569, 6.408, 18.902], [-27.408, 4.727, 18.625], [-25.569, 6.972, 16.302], [-23.811, 4.098, 16.017], [-21.853, 6.391, 18.747], [-23.731, 4.727, 18.625], [-22.027, 7.008, 16.209], [-20.138, 4.119, 15.6], [-18.072, 6.338, 18.636], [-19.987, 4.759, 18.231], [-17.999, 7.075, 16.181], [-16.15, 4.06, 16.038], [-14.226, 6.338, 18.635], [-16.149, 4.672, 18.507], [-14.3, 7.076, 16.18], [-12.16, 4.119, 15.6], [-10.444, 6.392, 18.746], [-12.311, 4.759, 18.229], [-10.27, 7.008, 16.21], [-1.342, 2.319, 13.559], [0.011, 0.016, 13.575], [-4.018, 2.305, 13.619], [-2.693, 0.017, 13.576], [-6.728, 2.3, 13.628], [-5.37, -0.003, 13.637], [-9.439, 2.305, 13.618], [-8.088, -0.003, 13.637], [-12.116, 2.319, 13.559], [-10.765, 0.017, 13.576], [-14.79, 2.307, 13.629], [-13.468, 0.016, 13.576], [-17.509, 2.307, 13.629], [-16.15, 0.009, 13.663], [0.0, 3.085, 11.389], [-17.496, 0.771, 11.389], [-2.692, 3.085, 11.389], [-1.346, 0.771, 11.389], [-5.383, 3.085, 11.389], [-4.037, 0.771, 11.389], [-8.075, 3.085, 11.389], [-6.729, 0.771, 11.389], [-10.767, 3.085, 11.389], [-9.421, 0.771, 11.389], [-13.458, 3.085, 11.389], [-12.112, 0.771, 11.389], [-16.15, 3.085, 11.389], [-14.804, 0.771, 11.389], [-17.496, 3.857, 9.188], [-16.15, 1.543, 9.188], [-1.346, 3.857, 9.188], [0.0, 1.543, 9.188], [-4.037, 3.857, 9.188], [-2.692, 1.543, 9.188], [-6.729, 3.857, 9.188], [-5.383, 1.543, 9.188], [-9.421, 3.857, 9.188], [-8.075, 1.543, 9.188], [-12.112, 3.857, 9.188], [-10.767, 1.543, 9.188], [-14.804, 3.857, 9.188], [-13.458, 1.543, 9.188], [-16.15, 0.0, 7.002], [-14.804, 2.314, 7.002], [0.0, 0.0, 7.002], [-17.496, 2.314, 7.002], [-2.692, 0.0, 7.002], [-1.346, 2.314, 7.002], [-5.383, 0.0, 7.002], [-4.037, 2.314, 7.002], [-8.075, 0.0, 7.002], [-6.729, 2.314, 7.002], [-10.767, 0.0, 7.002], [-9.421, 2.314, 7.002], [-13.458, 0.0, 7.002], [-12.112, 2.314, 7.002]]}}, {"contact_thickness": "5 planes", "contact_strains": [-0.007, -0.0143], "area_A2": 87.2, "weight": 0.5, "values": {"electron_barrier_eV": 0.906, "hole_barrier_eV": 0.964, "work_function_of_slab_underside_eV": 5.66, "vacuum_level_change_on_adding_sheet_eV": -1.317, "rigid_work_of_separation_J_per_m2": 1.928, "spacing_between_outer_planes_A": 2.236}, "largest_force_eV_per_A": 0.032, "structure_from_learned_potential": {"cell_A": [[0.0, 4.628, 0.0], [-18.842, 0.0, 0.0], [0.0, 0.0, 28.097]], "symbols": ["Ge", "Ge", "Se", "Se", "Ge", "Ge", "Se", "Se", "Ge", "Ge", "Se", "Se", "Ge", "Ge", "Se", "Se", "Ge", "Ge", "Se", "Se", "Ir", "Ir", "Ir", "Ir", "Ir", "Ir", "Ir", "Ir", "Ir", "Ir", "Ir", "Ir", "Ir", "Ir", "Ir", "Ir", "Ir", "Ir", "Ir", "Ir", "Ir", "Ir", "Ir", "Ir", "Ir", "Ir", "Ir", "Ir", "Ir", "Ir", "Ir", "Ir", "Ir", "Ir", "Ir", "Ir", "Ir", "Ir", "Ir", "Ir", "Ir", "Ir", "Ir", "Ir", "Ir", "Ir", "Ir", "Ir", "Ir", "Ir", "Ir", "Ir", "Ir", "Ir", "Ir", "Ir", "Ir", "Ir", "Ir", "Ir", "Ir", "Ir", "Ir", "Ir", "Ir", "Ir", "Ir", "Ir", "Ir", "Ir"], "positions_A": [[-32.403, 1.776, 17.865], [-30.644, 4.09, 20.955], [-32.496, 2.445, 20.489], [-30.457, 4.698, 18.431], [-28.686, 1.817, 18.26], [-26.913, 4.084, 21.097], [-28.764, 2.413, 20.82], [-26.919, 4.704, 18.519], [-25.153, 1.815, 18.26], [-23.181, 4.083, 20.949], [-25.06, 2.411, 20.816], [-23.376, 4.704, 18.428], [-21.429, 1.774, 17.862], [-19.427, 4.047, 20.893], [-21.323, 2.441, 20.479], [-19.326, 4.781, 18.423], [-17.492, 1.809, 18.284], [-15.554, 4.05, 20.9], [-17.488, 2.399, 20.746], [-15.657, 4.782, 18.426], [-1.326, 2.341, 15.816], [-0.009, -0.004, 15.906], [-4.027, 2.339, 15.825], [-2.678, 0.013, 15.806], [-6.711, 2.325, 15.909], [-5.347, -0.003, 15.881], [-9.434, 2.325, 15.91], [-8.071, -0.009, 15.906], [-12.117, 2.338, 15.826], [-10.795, -0.003, 15.878], [-14.818, 2.34, 15.816], [-13.466, 0.013, 15.806], [-17.492, 2.33, 15.926], [-16.132, -0.004, 15.907], [0.0, 3.085, 13.635], [-17.496, 0.771, 13.635], [-2.692, 3.085, 13.635], [-1.346, 0.771, 13.635], [-5.383, 3.085, 13.635], [-4.037, 0.771, 13.635], [-8.075, 3.085, 13.635], [-6.729, 0.771, 13.635], [-10.767, 3.085, 13.635], [-9.421, 0.771, 13.635], [-13.458, 3.085, 13.635], [-12.112, 0.771, 13.635], [-16.15, 3.085, 13.635], [-14.804, 0.771, 13.635], [-17.496, 3.857, 11.408], [-16.15, 1.543, 11.408], [-1.346, 3.857, 11.408], [0.0, 1.543, 11.408], [-4.037, 3.857, 11.408], [-2.692, 1.543, 11.408], [-6.729, 3.857, 11.408], [-5.383, 1.543, 11.408], [-9.421, 3.857, 11.408], [-8.075, 1.543, 11.408], [-12.112, 3.857, 11.408], [-10.767, 1.543, 11.408], [-14.804, 3.857, 11.408], [-13.458, 1.543, 11.408], [-16.15, 0.0, 9.183], [-14.804, 2.314, 9.183], [0.0, 0.0, 9.183], [-17.496, 2.314, 9.183], [-2.692, 0.0, 9.183], [-1.346, 2.314, 9.183], [-5.383, 0.0, 9.183], [-4.037, 2.314, 9.183], [-8.075, 0.0, 9.183], [-6.729, 2.314, 9.183], [-10.767, 0.0, 9.183], [-9.421, 2.314, 9.183], [-13.458, 0.0, 9.183], [-12.112, 2.314, 9.183], [-14.804, 0.771, 7.0], [-13.458, 3.085, 7.0], [-17.496, 0.771, 7.0], [-16.15, 3.085, 7.0], [-1.346, 0.771, 7.0], [0.0, 3.085, 7.0], [-4.037, 0.771, 7.0], [-2.692, 3.085, 7.0], [-6.729, 0.771, 7.0], [-5.383, 3.085, 7.0], [-9.421, 0.771, 7.0], [-8.075, 3.085, 7.0], [-12.112, 0.771, 7.0], [-10.767, 3.085, 7.0]]}, "structure_after_dft": {"cell_A": [[0.0, 4.628, 0.0], [-18.842, 0.0, 0.0], [0.0, 0.0, 28.097]], "symbols": ["Ge", "Ge", "Se", "Se", "Ge", "Ge", "Se", "Se", "Ge", "Ge", "Se", "Se", "Ge", "Ge", "Se", "Se", "Ge", "Ge", "Se", "Se", "Ir", "Ir", "Ir", "Ir", "Ir", "Ir", "Ir", "Ir", "Ir", "Ir", "Ir", "Ir", "Ir", "Ir", "Ir", "Ir", "Ir", "Ir", "Ir", "Ir", "Ir", "Ir", "Ir", "Ir", "Ir", "Ir", "Ir", "Ir", "Ir", "Ir", "Ir", "Ir", "Ir", "Ir", "Ir", "Ir", "Ir", "Ir", "Ir", "Ir", "Ir", "Ir", "Ir", "Ir", "Ir", "Ir", "Ir", "Ir", "Ir", "Ir", "Ir", "Ir", "Ir", "Ir", "Ir", "Ir", "Ir", "Ir", "Ir", "Ir", "Ir", "Ir", "Ir", "Ir", "Ir", "Ir", "Ir", "Ir", "Ir", "Ir"], "positions_A": [[-32.345, 1.74, 17.814], [-30.629, 4.062, 20.98], [-32.491, 2.426, 20.409], [-30.437, 4.692, 18.459], [-28.67, 1.784, 18.253], [-26.918, 4.091, 21.144], [-28.749, 2.403, 20.857], [-26.918, 4.655, 18.537], [-25.167, 1.783, 18.254], [-23.206, 4.061, 20.977], [-25.086, 2.403, 20.855], [-23.398, 4.694, 18.458], [-21.485, 1.737, 17.814], [-19.425, 3.997, 20.852], [-21.343, 2.425, 20.406], [-19.337, 4.749, 18.412], [-17.495, 1.739, 18.275], [-15.567, 3.998, 20.853], [-17.496, 2.334, 20.741], [-15.653, 4.75, 18.411], [-1.334, 2.334, 15.818], [-0.011, -0.006, 15.865], [-4.039, 2.335, 15.821], [-2.687, 0.009, 15.789], [-6.72, 2.317, 15.883], [-5.365, -0.006, 15.854], [-9.43, 2.317, 15.882], [-8.074, -0.012, 15.866], [-12.11, 2.335, 15.822], [-10.784, -0.005, 15.852], [-14.816, 2.333, 15.818], [-13.462, 0.009, 15.789], [-17.495, 2.326, 15.913], [-16.138, -0.006, 15.866], [0.0, 3.085, 13.631], [-17.496, 0.771, 13.631], [-2.692, 3.085, 13.631], [-1.346, 0.771, 13.631], [-5.383, 3.085, 13.631], [-4.037, 0.771, 13.631], [-8.075, 3.085, 13.631], [-6.729, 0.771, 13.631], [-10.767, 3.085, 13.631], [-9.421, 0.771, 13.631], [-13.458, 3.085, 13.631], [-12.112, 0.771, 13.631], [-16.15, 3.085, 13.631], [-14.804, 0.771, 13.631], [-17.496, 3.857, 11.414], [-16.15, 1.543, 11.414], [-1.346, 3.857, 11.414], [0.0, 1.543, 11.414], [-4.037, 3.857, 11.414], [-2.692, 1.543, 11.414], [-6.729, 3.857, 11.414], [-5.383, 1.543, 11.414], [-9.421, 3.857, 11.414], [-8.075, 1.543, 11.414], [-12.112, 3.857, 11.414], [-10.767, 1.543, 11.414], [-14.804, 3.857, 11.414], [-13.458, 1.543, 11.414], [-16.15, 0.0, 9.194], [-14.804, 2.314, 9.194], [0.0, 0.0, 9.194], [-17.496, 2.314, 9.194], [-2.692, 0.0, 9.194], [-1.346, 2.314, 9.194], [-5.383, 0.0, 9.194], [-4.037, 2.314, 9.194], [-8.075, 0.0, 9.194], [-6.729, 2.314, 9.194], [-10.767, 0.0, 9.194], [-9.421, 2.314, 9.194], [-13.458, 0.0, 9.194], [-12.112, 2.314, 9.194], [-14.804, 0.771, 7.012], [-13.458, 3.085, 7.012], [-17.496, 0.771, 7.012], [-16.15, 3.085, 7.012], [-1.346, 0.771, 7.012], [0.0, 3.085, 7.012], [-4.037, 0.771, 7.012], [-2.692, 3.085, 7.012], [-6.729, 0.771, 7.012], [-5.383, 3.085, 7.012], [-9.421, 0.771, 7.012], [-8.075, 3.085, 7.012], [-12.112, 0.771, 7.012], [-10.767, 3.085, 7.012]]}}], "notes_on_the_results": {"notes": ["in the first cell, the atoms of the sheet's two lowest planes lie from 1.99 to 2.70 Å over the contact's top plane, and the barriers are means over places that differ by up to 0.08 eV", "in the second cell, the atoms of the sheet's two lowest planes lie from 1.97 to 2.69 Å over the contact's top plane, and the barriers are means over places that differ by up to 0.08 eV", "the sheet is chemically bound, by over 1 J/m², so mixed states may lie in its gap, and the barriers only say where the free sheet's edges would lie"]}, "run_times": ["starting structure from the learned potential PET-MAD, 2 runs (76 to 90 atoms): 57 to 62 s each on 16 vCPUs (Intel Xeon).", "r²SCAN+rVV10 relaxation in our DFT code, 2 runs (76 to 90 atoms): 542 to 840 s each on 16 vCPUs (AMD EPYC).", "r²SCAN+rVV10 single point in our DFT code, 2 runs (76 to 90 atoms): 115 to 147 s each on 60 vCPUs (AMD EPYC).", "r²SCAN+rVV10 single points on the whole and its two parts in our DFT code, 2 runs (76 to 90 atoms): 692 to 736 s each on 16 vCPUs (AMD EPYC, Intel Xeon)."]}